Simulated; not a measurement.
{"material": "amorphous Zr₇₂Al₂₈", "family": "amorphous metals", "design": {"base": "Zr", "second": "Al", "second_percent": 28, "third": null, "third_percent": 0, "fourth": null, "fourth_percent": 0}, "nominal_atomic_percent": {"Al": 28.0, "Zr": 72.0}, "method": "One cell of this glass, which learned potentials quenched from the melt and DFT then relaxed. One cell's values scatter about the glass's. So fast a quench leaves more disorder than a real glass has, and the composition may really crystallise or unmix. VASP then calculated the cells in r²SCAN at one k-point, without spin. A cell counts as relaxed if no force is over 0.15 eV/Å. For the moduli, our DFT code relaxed the atoms of this cell further, to a tolerance of 0.01 eV/Å, in r²SCAN at one k-point, at VASP's volume and with spin treated as in VASP. No atom moved by more than 0.09 Å. Our DFT code then relaxed the atoms again under each of six strains, at ±1%. A cell gives no moduli if an atom then moves by over 0.15 Å. One k-point is coarse for a metal, so a finer mesh could move the moduli either way. The moduli are Voigt's averages, an upper bound. Neighbours are counted within the mean of their solid-angle shells, and their means are over the atoms. The mean bond length averages each kind of bond's median. The formation energy is from the elements' crystals and molecules, whose runs had their own cutoff and k-meshes, with no correction.", "check_against_measurements": {"summary": "Against measurements on amorphous metals, this method's mean error, and its root-mean-square error in a change, were: density 3% high and 9% (31 cases); Young's modulus 9% low and 17% (58 cases, and 2 with no value). Over amorphous materials of all sorts, they were 1% high and 2% for 50 bond lengths, and 1% high and 13% for 53 coordination numbers. No formation energy or thermal conductivity was compared. Magnetisations were compared almost only for alloys rich in Fe, Co and Ni. The spins start parallel, so a dilute alloy can keep a moment here and really be no ferromagnet, as Co₄₅Y₅₅ did, with 0.12 T. Moduli for which DFT relaxed the atoms under strain, as here, weren't compared with measurements. In those that were, a learned potential proposed how the atoms shift, which relaxes them less fully, and so gives stiffer values. So this record's method is probably further below measured moduli, on average, than that comparison shows.", "properties": {"density": {"bar": "missed, with an error in a change of 9%, against a bar of 5.5% and 80% for predicting no change", "least_change_taken_as_resolved": "10%"}, "Young's modulus": {"bar": "unchecked", "least_change_taken_as_resolved": "22%"}}}, "atoms_in_the_cell": {"Al": 28, "Zr": 72}, "density_g_per_cm3": 5.715, "youngs_modulus_gpa": 87.101, "mean_coordination": 12.24, "mean_bond_length_angstrom": 3.124, "formation_energy_ev_per_atom": -0.169, "bulk_modulus_gpa": 97.051, "shear_modulus_gpa": 32.25, "failures": [], "structure_from_the_learned_potential": {"cubic_cell_side_angstrom": 12.867, "positions_angstrom": {"Al": [[10.71, 1.628, 6.981], [6.156, 5.514, 7.956], [0.576, 8.619, 3.898], [2.009, 6.604, 12.242], [10.195, 7.089, 8.743], [8.518, 6.251, 1.936], [7.72, 2.023, 2.263], [3.744, 12.279, 8.102], [3.921, 9.997, 9.683], [4.986, 8.574, 0.956], [8.463, 11.943, 10.169], [0.964, 1.777, 11.601], [12.524, 9.959, 10.972], [4.155, 9.882, 6.746], [9.531, 1.659, 0.12], [0.131, 3.633, 3.227], [5.059, 11.323, 1.033], [10.153, 7.997, 0.624], [10.553, 12.006, 5.411], [4.998, 3.201, 7.974], [8.696, 7.598, 4.222], [12.33, 10.246, 6.021], [12.031, 8.801, 8.548], [10.069, 5.46, 0.101], [5.798, 4.027, 2.548], [6.711, 1.798, 11.478], [11.698, 1.465, 4.218], [0.314, 11.312, 0.336]], "Zr": [[4.163, 12.79, 3.481], [0.12, 8.473, 0.909], [0.94, 4.382, 10.502], [2.536, 0.125, 0.547], [0.0, 5.283, 0.854], [3.492, 7.608, 4.884], [11.814, 6.832, 11.103], [8.106, 10.425, 4.82], [2.258, 11.074, 5.145], [9.379, 9.477, 7.249], [6.946, 12.344, 3.106], [3.134, 4.014, 3.653], [6.415, 8.059, 6.095], [10.282, 3.449, 2.252], [7.622, 12.469, 0.044], [5.031, 1.718, 1.084], [5.407, 5.095, 5.312], [4.444, 5.043, 0.203], [8.867, 5.084, 10.267], [8.134, 4.546, 4.149], [6.497, 9.946, 11.539], [11.185, 11.69, 8.595], [9.854, 12.679, 2.517], [12.393, 1.55, 9.22], [6.214, 4.49, 10.553], [3.522, 5.178, 9.88], [1.439, 8.172, 6.747], [4.672, 12.379, 11.19], [2.667, 6.958, 2.093], [6.537, 10.506, 8.387], [11.228, 6.419, 2.981], [12.381, 1.272, 1.256], [7.776, 9.432, 1.799], [1.415, 10.602, 8.171], [9.212, 1.867, 9.951], [1.643, 1.195, 3.492], [4.179, 7.503, 8.116], [7.257, 7.752, 9.316], [1.629, 12.189, 10.451], [2.909, 4.87, 6.876], [10.834, 4.233, 5.372], [3.381, 1.684, 6.056], [10.318, 10.727, 0.364], [10.827, 4.203, 8.545], [2.098, 3.189, 0.893], [7.512, 7.116, 12.331], [3.837, 2.452, 11.279], [11.341, 3.326, 11.706], [10.661, 9.525, 3.302], [6.178, 0.794, 8.88], [12.697, 11.646, 3.244], [0.17, 5.915, 7.988], [2.44, 2.018, 8.721], [11.244, 12.801, 11.456], [9.599, 9.287, 10.602], [1.678, 7.995, 9.881], [5.169, 9.865, 3.777], [2.728, 9.823, 12.269], [0.849, 5.848, 4.825], [4.584, 7.558, 11.194], [11.239, 7.444, 5.833], [2.458, 10.174, 2.289], [8.85, 1.557, 4.784], [5.95, 2.21, 4.85], [8.65, 5.992, 6.789], [7.614, 3.972, 0.249], [5.745, 12.203, 5.95], [8.453, 12.708, 7.323], [5.964, 6.847, 2.935], [0.569, 3.055, 6.331], [0.512, 0.153, 6.52], [7.957, 3.111, 7.404]]}}, "structure_relaxed_by_dft": {"cubic_cell_side_angstrom": 12.863, "positions_angstrom": {"Al": [[10.651, 1.626, 6.968], [5.994, 5.49, 7.902], [0.606, 8.591, 3.904], [1.967, 6.481, 12.25], [10.22, 7.044, 8.646], [8.521, 6.336, 1.946], [7.747, 2.019, 2.254], [3.62, 12.367, 8.07], [3.88, 10.115, 9.684], [5.007, 8.698, 0.995], [8.373, 11.951, 10.23], [0.894, 1.793, 11.562], [12.51, 9.916, 10.98], [4.14, 9.937, 6.792], [9.573, 1.611, 0.161], [0.195, 3.567, 3.217], [5.023, 11.397, 1.105], [10.219, 7.996, 0.586], [10.505, 11.944, 5.346], [4.998, 3.144, 7.939], [8.679, 7.611, 4.302], [12.32, 10.19, 6.008], [12.034, 8.765, 8.519], [10.06, 5.497, 0.103], [5.927, 4.086, 2.508], [6.615, 1.801, 11.513], [11.664, 1.443, 4.175], [0.251, 11.258, 0.389]], "Zr": [[4.157, 0.055, 3.537], [0.177, 8.415, 0.93], [0.969, 4.368, 10.407], [2.466, 0.139, 0.528], [12.799, 5.327, 0.927], [3.474, 7.684, 4.955], [11.812, 6.756, 11.059], [8.02, 10.379, 4.876], [2.29, 11.113, 5.165], [9.395, 9.339, 7.055], [7.007, 12.356, 3.178], [3.235, 3.858, 3.513], [6.365, 7.991, 6.149], [10.323, 3.479, 2.231], [7.53, 12.528, 0.094], [4.966, 1.796, 1.133], [5.384, 5.116, 5.208], [4.488, 4.993, 0.194], [8.936, 5.132, 10.236], [8.24, 4.6, 4.146], [6.401, 9.901, 11.443], [11.152, 11.59, 8.687], [9.866, 12.591, 2.472], [12.325, 1.477, 9.199], [6.325, 4.413, 10.443], [3.645, 5.156, 9.934], [1.511, 8.154, 6.758], [4.671, 12.402, 11.238], [2.751, 6.913, 2.075], [6.6, 10.433, 8.325], [11.229, 6.446, 3.016], [12.388, 1.286, 1.283], [7.807, 9.48, 1.796], [1.34, 10.607, 8.176], [9.11, 1.91, 10.036], [1.604, 1.1, 3.478], [4.352, 7.681, 8.331], [7.337, 7.666, 9.22], [1.617, 12.196, 10.468], [2.996, 5.086, 7.012], [10.872, 4.173, 5.366], [3.283, 1.79, 5.992], [10.208, 10.734, 0.211], [10.856, 4.161, 8.591], [2.06, 3.314, 0.75], [7.54, 7.152, 12.323], [3.762, 2.406, 11.263], [11.313, 3.379, 11.713], [10.684, 9.484, 3.25], [6.182, 0.762, 8.904], [12.684, 11.588, 3.276], [0.168, 5.884, 7.946], [2.349, 2.146, 8.645], [11.353, 12.855, 11.486], [9.529, 9.275, 10.445], [1.706, 7.892, 9.854], [5.145, 9.943, 3.849], [2.704, 9.819, 12.256], [0.951, 5.788, 4.793], [4.535, 7.493, 11.371], [11.253, 7.337, 5.801], [2.485, 10.164, 2.297], [8.846, 1.505, 4.795], [6.023, 2.271, 4.863], [8.575, 5.859, 6.813], [7.706, 3.923, 0.18], [5.702, 12.312, 5.981], [8.501, 12.641, 7.354], [5.961, 6.96, 2.943], [0.571, 3.099, 6.339], [0.403, 0.154, 6.502], [7.965, 3.061, 7.496]]}}, "run_times": ["tight r²SCAN relaxation in our DFT code, 6 runs (100 atoms): 19 to 41 s each on 16 vCPUs (AMD EPYC).", "r²SCAN relaxations in our DFT code at a strain of each sign, 24 runs (100 atoms): 38 to 158 s each on 16 vCPUs (AMD EPYC, Intel Xeon)."]}